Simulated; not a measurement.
{"formula": "MnSnI4", "space_group": "C2/m", "property": "electric field gradients and quadrupole couplings", "method": {"name": "r²SCAN+U+rVV10 (U = 1.7 eV on Mn)", "program": "dft", "known_error": "In our tests on 74 crystals, none a known magnet or with a U, 83 quadrupole couplings lay typically 10% from the measured ones, but small ones can be far off, and in four salts with nearly degenerate d orbitals Fe's Mössbauer splittings were mostly 1.6 to 3 times too large."}, "notes": ["The gradients are for atoms at rest. Vzz is the tensor's principal value of largest size. A coupling is the size of eQVzz/h, for the isotope's tabulated quadrupole moment Q (Stone, IAEA, INDC(NDS)-0833, 2021). A site's number counts its element's sites in the structure's order.", "Spin–orbit coupling is left out, which can move the gradients at and beside Sn and I. In our tests it moved some heavy elements' by next to nothing, and Bi's in Bi₂Se₃ by over half.", "The gradients are those of the magnetic state, whose order, uneven filling of the orbitals or slight distortion can give a site a gradient or an asymmetry that the structure's symmetry forbids. Where it makes a site's atoms differ, the largest is given. An NQR line leaves out the hyperfine field of that order, which would split it.", "The remaining notes are on the crystal's structure and ground state.", "In our tests on five chlorides and bromides, the gap in r²SCAN with a U was up to 1.5 eV too narrow.", "With spin–orbit coupling a gap in r²SCAN+U+rVV10 is usually too narrow, so it needn't be nearer the real one than the gap without.", "r²SCAN+U+rVV10 can choose the wrong magnetic order, or give one to a crystal that really has none."], "structure": {"cell": {"a": 15.634, "b": 4.283, "c": 7.627, "beta": 117.96}, "sites": [["Mn", "2a", 0, 0, 0], ["Sn", "2d", 0, 0.5, 0.5], ["I", "4i", 0.1283, 0, 0.8179], ["I", "4i", 0.3772, 0, 0.7316]], "relaxed_in": "r²SCAN+U+rVV10 (U = 1.7 eV on Mn)", "starting_structure": "a calculated one, made by putting other elements into a structure from the Materials Project or the Crystallography Open Database and relaxing it with the learned potential PET-OMat"}, "values": {"sites": {"Mn": {"Vzz_1e21_V_per_m2": -0.66, "asymmetry": 0.73, "isotope": "55Mn", "quadrupole_coupling_size_MHz": 5.27, "highest_NQR_line_MHz": 1.46}, "Sn": {"Vzz_1e21_V_per_m2": 1.4, "asymmetry": 0.58}, "I1": {"Vzz_1e21_V_per_m2": 6.88, "asymmetry": 0.07, "Vzz_axis": "at 64° to its shortest bond (to Mn)", "isotope": "127I", "quadrupole_coupling_size_MHz": 114, "highest_NQR_line_MHz": 34.3}, "I2": {"Vzz_1e21_V_per_m2": -6.66, "asymmetry": 0.01, "Vzz_axis": "at 50° to its shortest bond (to Mn)", "isotope": "127I", "quadrupole_coupling_size_MHz": 111, "highest_NQR_line_MHz": 33.2}}}, "ground_state": {"method": "r²SCAN+U+rVV10", "program": "dft", "energy_above_hull_meV_per_atom": 16, "magnetic_order": "antiferromagnetic"}, "notes_on_the_results": {"notes": ["By Löwdin's projections, I1's p orbital along the axis of Vzz holds 1.73 electrons, and the two across it 1.79 each on average; I2's p orbital along the axis of Vzz holds 1.86 electrons, and the two across it 1.79 each on average. These counts move charge from anions to cations, so they compare only between sites with like neighbours, and to about 0.03 electron. In our tests an imbalance of under 0.2 electron followed the gradient poorly."]}, "run_times": {"this_property": ["r²SCAN+U+rVV10 single point with electric field gradients (12 atoms, 120 k-points, spin-polarised): 31 s on 16 vCPUs (Intel Xeon).", "r²SCAN+U+rVV10 single point (12 atoms, 120 k-points, spin-polarised): 48 s on 16 vCPUs (Intel Xeon).", "Together these used 21 vCPU-minutes."]}}